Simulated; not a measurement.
{"formula": "BaAlRuO6", "space_group": "P312", "property": "magnetic ground state among collinear orders", "method": {"name": "r²SCAN", "program": "dft", "known_error": "On insulators without a U in our tests, it told rightly whether a magnet has a net moment or is an antiferromagnet in 124 of 135, missed measured ordered moments by 0.4 μB on average, and gave an order to 9 of 22 that really have none. Its competing phases and elements may have used any of our builds. Put on one zero, their energies agreed within 0.13 meV per atom in nine of ten, but about one magnetic run in fifty ended in another state."}, "notes": ["The moments are spins alone, and a site's is that within a sphere whose radius is about 0.4 of its atom's shortest bond. That holds only a third to three quarters of a 4d or 5d ion's spin.", "The nearest spins form triangles, whose three spins can't all be opposed. So a non-collinear order, which this search leaves out, may be lower."], "caution": "Some of these results are doubtful; see the notes after them.", "values": {"magnetic_order": "antiferromagnetic", "kind_of_order_is_decided_in_this_method": true, "net_moment_μB_per_formula_unit": 0.0, "site_moments_μB": {"Ru": [0.52, -0.52], "O": [0.03, -0.03]}, "list_of_orders": [{"order": "the ground state's order (spins opposed in 2/3 of the Ru–Ru pairs at 5.07 Å and all at 5.64 Å)", "energy_meV_per_magnetic_atom": -6.2}, {"order": "spins opposed in none of the Ru–Ru pairs at 5.07 Å and all at 5.64 Å", "energy_meV_per_magnetic_atom": -3.8}, {"order": "spins opposed in 2/3 of the Ru–Ru pairs at 5.07 Å and none at 5.64 Å", "energy_meV_per_magnetic_atom": -2.9}, {"order": "parallel spins", "energy_meV_per_magnetic_atom": 0}]}, "structure": {"cell": {"a": 5.073, "c": 5.644}, "sites": [["Ba", "1a", 0, 0, 0], ["Al", "1d", "1/3", "2/3", 0.5], ["Ru", "1f", "2/3", "1/3", 0.5], ["O", "6l", 0.411, 0.0017, 0.6932]], "relaxed_in": "r²SCAN", "starting_structure": "a calculated one from the Alexandria database"}, "ground_state": {"method": "r²SCAN", "program": "dft", "energy_above_hull_meV_per_atom": 95}, "notes_on_the_results": {"notes": ["By their coarse meshes of k-points, the list's energies can be several meV off.", "Spins are opposed in 2/3 of the Ru–Ru pairs at 5.07 Å and in all at 5.64 Å. The spins form alternating (101) layers, 3.5 Å apart.", "This is the lowest state found from five collinear starts. The list's distances and energies, per Ru, are from rougher runs with fewer k-points, on the structure relaxed from parallel spins. With the full k-points, and relaxed only where that promised a gain, this state lies 6.2 meV per Ru below parallel spins. Relaxing this order promised next to no gain, so its structure is the one to which the parallel start relaxed. The list leaves out the state without moments, which lies at +190.", "Without a U, the gap in r²SCAN of a compound with moments on an open d shell can be several times too narrow.", "The ground state leaves out spin–orbit coupling, which is strong on Ru, and can change or remove the moments, and with them the order and any gap."]}}